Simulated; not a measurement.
{"material": "amorphous SiO₂/largely crystalline HfO₂ with an oxide layer of 50% V and 50% Zr", "family": "dipole layers between amorphous silica and largely crystalline hafnia", "design": {"dopant": "V", "codopant": "Zr", "share": 50}, "added_cations_1e14_per_cm2": {"V": 3.63, "Zr": 3.63}, "method": "Learned potentials made this structure. NEP89 quenched the two films, and PET-MAD relaxed them, and then, with every mass set to 25 u, melted the middle of the stack at 5000 K, held it at 3200 K for 4.5 ps, cooled it to 1400 K in 9 ps and then to 100 K, and relaxed it. r²SCAN at 500 eV (PAW, Γ point, dipole correction) then relaxed it for up to 12 steps, towards 0.12 eV/Å. Atoms tagged 0 stayed where the potentials put them, and those tagged 2 moved as one body. The undoped stacks' and crystalline oxides' values were calculated beforehand in the DFT code, with the same PAW files. A threshold shift is the vacuum step of a blank, which is the same stack with a layer of HfO₂, less this stack's.", "check_against_measurements": "This method missed its check: for six elements, differences between mean shifts were 0.32 V off, where 0.25 was allowed and predicting no change gives 0.44. That supports a large change's direction, and not its size. The other quantities are unchecked. No measured shift was compared for V. No measured shift was compared for Zr.", "limits": "There is no silicon channel, gate metal or fixed charge, and the layer was put at the interface by hand. The potentials have no explicit long-range electrostatics. PET-MAD's energies favour large dipoles more than r²SCAN's do, so it probably exaggerates differences between layers. The slab's free faces can set its gap. The melt's height is fixed by an assumed volume for each oxide, which the added thickness mostly repeats.", "note": "This is one small glass. Its step scatters from glass to glass by 0.6 to 1.2 V, depending on the layer, so only the mean of many is a prediction. A state's shares are as the DFT code divides it among the atoms, and another division would give other shares.", "zero_of_the_shifts": "The blank only adds HfO₂ to HfO₂, which should shift nothing, yet its vacuum step lies 0.26 ± 0.05 V from that of the stack with no layer, for an unknown cause. So the zero of these shifts is unsure by about that much, and those from the blank were mostly more negative than the measured ones. This layer's mean shift is negative from the blank and positive from the stack with no layer, so the calculation doesn't show which way it moves a threshold.", "threshold_shift_of_all_cells_V": {"mean": -0.211, "standard_error": 0.069, "cells": 127, "mean_from_the_stack_with_no_layer": 0.052}, "r2SCAN": {"vacuum_step_hafnia_less_silica_eV": -0.569, "slab_gap_eV": 1.158, "highest_filled_state_shares": {"O": 0.95, "Si": 0.0, "Hf": 0.05, "V": 0.0, "Zr": 0.0}, "lowest_empty_state_shares": {"O": 0.23, "Si": 0.02, "Hf": 0.0, "V": 0.75, "Zr": 0.0}, "threshold_shift_V": -0.981, "largest_force_left_eV_per_angstrom": 0.091, "dopants": {"V": {"effective_coordination_number": 3.94, "oxygen_bond_angstrom": 1.729, "share_of_its_oxygens_on_Si": 0.38, "share_of_its_oxygens_on_Hf": 0.25}, "Zr": {"effective_coordination_number": 5.04, "oxygen_bond_angstrom": 2.071, "share_of_its_oxygens_on_Si": 0.22, "share_of_its_oxygens_on_Hf": 0.5}}, "Si_O_Si_bridges": 43, "oxygens_on_one_Si": 10, "O_O_bonds": 0}, "structure_from_the_learned_potentials": {"cell_angstrom": [10.5, 10.5, 30.0], "elements": "O O Si O O O O O O O Si O O O Si Si O O Si Si O O Si Si O O Si O Si Si O Si Si Si Si Si O Si Si O Si O Si O O O O O Si O O O O O O Si O O O O O O O Si O O Si O O O O O Hf O O Hf O O O O O Hf Hf Hf O Hf O O O O Hf O O O Hf O O Hf Hf O O O O O O O Hf O O O Hf Hf Hf O O O O O O O O Hf O O O Hf Hf Hf O Hf O Hf O O Hf O O O O Hf Hf Hf O O O O O O O V Zr Zr Zr V V O O O O O O Zr O O O O V O O O", "tags": "01011101001011010000100101111100011100000000010100001111011111011111100021121221221111222221221111221121121221112112212122112112122221121122122111111111111111111111111111", "positions_angstrom": [[8.918, 8.432, 8.561], [3.679, 9.811, 12.75], [9.775, 1.052, 7.327], [7.888, 10.068, 10.365], [10.154, 8.456, 10.779], [5.57, 0.612, 11.259], [4.837, 8.443, 8.159], [8.068, 4.281, 12.026], [6.283, 1.078, 8.775], [0.777, 1.049, 6.74], [6.74, 7.7, 12.045], [5.702, 6.305, 5.73], [10.43, 0.984, 11.554], [4.8, 6.623, 10.115], [7.134, 6.383, 6.603], [2.252, 9.087, 13.106], [3.78, 4.45, 5.475], [2.109, 9.531, 5.615], [1.842, 8.138, 6.456], [5.511, 2.351, 8.129], [7.385, 8.308, 13.363], [2.535, 3.349, 7.429], [4.111, 5.93, 6.126], [7.751, 3.805, 10.481], [6.579, 3.515, 7.906], [1.889, 8.021, 11.958], [0.305, 1.746, 10.163], [3.987, 4.865, 11.743], [0.385, 7.389, 11.773], [8.692, 8.662, 10.118], [4.159, 5.885, 7.75], [8.142, 3.76, 7.628], [2.794, 3.078, 8.998], [10.473, 0.702, 13.168], [1.222, 4.395, 11.101], [1.412, 2.494, 15.262], [8.94, 2.442, 7.028], [2.239, 0.499, 6.313], [9.228, 8.556, 6.97], [8.087, 7.658, 6.201], [5.133, 6.892, 8.593], [8.111, 5.044, 6.603], [3.501, 2.99, 6.164], [4.367, 2.756, 9.198], [4.866, 2.257, 6.655], [9.218, 10.366, 13.767], [2.849, 6.98, 5.807], [6.281, 4.502, 10.321], [3.508, 9.333, 8.488], [3.264, 0.193, 7.594], [6.653, 6.576, 8.145], [2.259, 8.384, 8.025], [7.769, 7.508, 10.807], [0.566, 5.874, 11.204], [0.309, 1.957, 14.189], [4.563, 9.836, 11.374], [0.204, 7.961, 6.513], [2.297, 4.359, 9.865], [7.616, 2.193, 10.649], [6.094, 6.229, 12.373], [5.542, 8.598, 11.506], [1.822, 1.588, 16.585], [8.663, 4.085, 9.139], [6.865, 0.818, 10.274], [3.603, 9.734, 10.061], [0.074, 3.304, 10.664], [5.315, 5.497, 11.13], [1.848, 1.831, 9.581], [7.854, 2.157, 13.546], [9.102, 10.183, 6.718], [2.8, 1.732, 5.382], [9.939, 0.973, 8.947], [10.376, 8.011, 24.191], [5.267, 10.474, 20.97], [8.524, 5.038, 20.923], [6.875, 2.763, 24.194], [3.397, 5.088, 18.826], [1.628, 4.057, 24.565], [3.375, 1.288, 22.804], [5.382, 7.984, 20.313], [10.374, 9.263, 22.608], [3.375, 2.762, 24.192], [6.817, 8.844, 17.105], [1.788, 0.991, 18.542], [5.888, 10.226, 15.814], [4.969, 6.432, 19.036], [8.626, 1.618, 24.618], [3.375, 6.539, 22.806], [6.876, 6.538, 22.805], [8.624, 9.306, 24.566], [8.626, 5.426, 23.093], [8.608, 10.464, 20.931], [10.376, 6.541, 22.802], [1.624, 1.616, 24.616], [10.295, 9.385, 20.47], [8.606, 7.862, 20.995], [6.936, 4.576, 14.654], [8.827, 6.507, 19.568], [3.376, 8.012, 24.193], [5.125, 1.616, 24.617], [0.753, 3.889, 15.852], [2.958, 2.483, 14.576], [10.375, 1.289, 22.805], [0.208, 7.588, 19.607], [3.082, 7.634, 19.521], [5.126, 6.866, 24.618], [6.722, 3.185, 16.884], [6.874, 9.262, 22.609], [10.374, 4.013, 22.611], [8.155, 1.8, 16.485], [7.082, 9.132, 20.445], [1.687, 6.308, 19.018], [6.877, 8.011, 24.192], [1.766, 5.341, 20.839], [1.701, 10.08, 20.933], [5.121, 4.057, 24.566], [8.622, 4.058, 24.568], [8.445, 9.496, 16.031], [6.876, 1.289, 22.806], [6.554, 10.229, 18.692], [8.628, 6.866, 24.618], [5.125, 0.176, 23.093], [5.507, 4.838, 17.004], [2.061, 2.546, 19.662], [3.375, 4.012, 22.608], [3.226, 3.91, 20.5], [6.723, 4.115, 20.474], [1.624, 0.176, 23.09], [5.044, 5.248, 20.912], [5.125, 5.426, 23.093], [5.125, 9.306, 24.566], [8.624, 0.177, 23.093], [6.875, 4.011, 22.61], [9.882, 6.43, 15.713], [3.602, 9.241, 20.532], [1.623, 9.307, 24.564], [8.5, 4.383, 16.767], [2.267, 7.124, 17.035], [3.376, 9.261, 22.608], [10.376, 2.762, 24.194], [5.371, 1.263, 19.283], [1.624, 5.427, 23.093], [1.624, 6.866, 24.618], [5.273, 7.512, 17.374], [5.884, 2.163, 15.258], [6.881, 5.66, 19.145], [4.738, 2.013, 17.505], [1.305, 10.334, 13.31], [4.97, 2.746, 20.574], [7.007, 3.56, 13.291], [7.627, 0.7, 15.059], [5.671, 6.113, 15.555], [8.904, 8.074, 14.618], [3.64, 3.921, 13.202], [3.029, 8.142, 15.9], [1.977, 8.302, 14.524], [0.168, 0.008, 18.845], [10.382, 5.464, 18.249], [4.347, 7.549, 14.995], [7.311, 7.232, 15.76], [3.563, 0.128, 19.022], [4.262, 1.116, 15.827], [3.294, 9.781, 16.348], [5.322, 3.179, 12.895], [7.872, 8.085, 18.66], [10.089, 7.406, 13.163], [10.023, 5.006, 16.563], [1.918, 3.917, 12.534], [3.972, 4.991, 14.374], [6.885, 2.771, 18.903]]}, "structure_after_r2SCAN": {"cell_angstrom": [10.5, 10.5, 30.0], "elements": "O O Si O O O O O O O Si O O O Si Si O O Si Si O O Si Si O O Si O Si Si O Si Si Si Si Si O Si Si O Si O Si O O O O O Si O O O O O O Si O O O O O O O Si O O Si O O O O O Hf O O Hf O O O O O Hf Hf Hf O Hf O O O O Hf O O O Hf O O Hf Hf O O O O O O O Hf O O O Hf Hf Hf O O O O O O O O Hf O O O Hf Hf Hf O Hf O Hf O O Hf O O O O Hf Hf Hf O O O O O O O V Zr Zr Zr V V O O O O O O Zr O O O O V O O O", "tags": "01011101001011010000100101111100011100000000010100001111011111011111100021121221221111222221221111221121121221112112212122112112122221121122122111111111111111111111111111", "positions_angstrom": [[8.918, 8.432, 8.561], [3.92, 9.586, 12.735], [9.775, 1.052, 7.327], [7.973, 10.072, 10.358], [10.323, 8.494, 10.683], [5.636, 0.598, 11.247], [4.837, 8.443, 8.159], [8.077, 4.196, 12.061], [6.283, 1.078, 8.775], [0.777, 1.049, 6.74], [6.903, 7.731, 12.037], [5.702, 6.305, 5.73], [10.519, 0.949, 11.525], [4.82, 6.625, 10.12], [7.134, 6.383, 6.603], [2.442, 8.939, 13.0], [3.78, 4.45, 5.475], [2.109, 9.531, 5.615], [1.842, 8.138, 6.456], [5.511, 2.351, 8.129], [7.534, 8.377, 13.344], [2.535, 3.349, 7.429], [4.111, 5.93, 6.126], [7.776, 3.796, 10.491], [6.579, 3.515, 7.906], [2.058, 7.888, 11.844], [0.336, 1.733, 10.148], [4.081, 4.877, 11.764], [0.524, 7.359, 11.632], [8.81, 8.677, 10.122], [4.159, 5.885, 7.75], [8.142, 3.76, 7.628], [2.794, 3.078, 8.998], [10.708, 0.582, 13.102], [1.268, 4.367, 11.094], [1.722, 2.344, 15.178], [8.94, 2.442, 7.028], [2.239, 0.499, 6.313], [9.228, 8.556, 6.97], [8.087, 7.658, 6.201], [5.133, 6.892, 8.593], [8.111, 5.044, 6.603], [3.501, 2.99, 6.164], [4.367, 2.756, 9.198], [4.866, 2.257, 6.655], [9.507, 10.193, 13.708], [2.849, 6.98, 5.807], [6.334, 4.536, 10.331], [3.508, 9.333, 8.488], [3.264, 0.193, 7.594], [6.653, 6.576, 8.145], [2.259, 8.384, 8.025], [7.985, 7.479, 10.854], [0.601, 5.84, 11.082], [0.568, 1.769, 14.185], [4.699, 9.771, 11.318], [0.204, 7.961, 6.513], [2.337, 4.353, 9.862], [7.653, 2.185, 10.607], [6.186, 6.291, 12.377], [5.777, 8.608, 11.316], [2.233, 1.476, 16.49], [8.663, 4.085, 9.139], [6.92, 0.803, 10.25], [3.656, 9.719, 10.064], [0.108, 3.285, 10.66], [5.392, 5.541, 11.152], [1.869, 1.818, 9.557], [8.03, 1.914, 13.326], [9.102, 10.183, 6.718], [2.8, 1.732, 5.382], [9.939, 0.973, 8.947], [10.867, 7.798, 24.022], [5.744, 10.276, 20.801], [9.007, 4.84, 20.744], [7.367, 2.55, 24.024], [3.821, 4.861, 18.677], [2.12, 3.843, 24.396], [3.867, 1.075, 22.634], [5.849, 7.796, 20.115], [10.866, 9.049, 22.438], [3.867, 2.548, 24.022], [7.151, 8.686, 17.022], [2.247, 0.747, 18.427], [6.155, 10.079, 15.743], [5.41, 6.193, 18.882], [9.117, 1.404, 24.448], [3.867, 6.326, 22.636], [7.368, 6.325, 22.636], [9.116, 9.093, 24.396], [9.118, 5.212, 22.923], [9.086, 10.271, 20.756], [10.868, 6.327, 22.632], [2.116, 1.402, 24.446], [10.767, 9.18, 20.31], [9.071, 7.676, 20.828], [7.143, 4.342, 14.661], [9.269, 6.324, 19.409], [3.867, 7.799, 24.023], [5.617, 1.402, 24.448], [1.115, 3.772, 15.722], [3.209, 2.341, 14.401], [10.867, 1.076, 22.636], [0.67, 7.379, 19.472], [3.534, 7.395, 19.392], [5.618, 6.652, 24.448], [7.042, 3.056, 16.69], [7.366, 9.048, 22.44], [10.866, 3.8, 22.442], [8.433, 1.664, 16.269], [7.549, 8.95, 20.291], [2.126, 6.086, 18.91], [7.368, 7.798, 24.023], [2.226, 5.109, 20.699], [2.188, 9.896, 20.732], [5.613, 3.843, 24.397], [9.114, 3.845, 24.398], [8.726, 9.354, 15.943], [7.367, 1.076, 22.636], [7.02, 10.08, 18.548], [9.12, 6.652, 24.448], [5.617, -0.038, 22.923], [5.853, 4.739, 16.96], [2.54, 2.296, 19.55], [3.867, 3.799, 22.438], [3.698, 3.685, 20.349], [7.214, 3.914, 20.3], [2.116, -0.037, 22.921], [5.518, 5.036, 20.736], [5.617, 5.213, 22.924], [5.616, 9.093, 24.396], [9.116, -0.036, 22.923], [7.367, 3.798, 22.44], [10.211, 6.318, 15.59], [4.088, 9.023, 20.363], [2.115, 9.093, 24.394], [8.866, 4.235, 16.626], [2.588, 6.96, 16.908], [3.867, 9.047, 22.439], [10.867, 2.549, 24.024], [5.809, 1.086, 19.12], [2.116, 5.213, 22.924], [2.116, 6.652, 24.448], [5.61, 7.345, 17.23], [6.153, 2.017, 15.02], [7.344, 5.462, 18.992], [5.152, 1.863, 17.342], [1.568, 10.25, 13.066], [5.447, 2.54, 20.431], [7.102, 3.309, 13.293], [7.873, 0.513, 14.897], [5.916, 6.0, 15.477], [9.143, 7.948, 14.531], [3.753, 3.861, 13.167], [3.255, 8.017, 15.772], [2.145, 8.198, 14.428], [0.625, -0.242, 18.655], [10.791, 5.286, 18.091], [4.579, 7.437, 14.887], [7.595, 7.053, 15.605], [4.053, -0.097, 18.842], [4.561, 0.954, 15.704], [3.53, 9.651, 16.247], [5.419, 3.105, 12.805], [8.272, 7.882, 18.496], [10.241, 7.342, 13.022], [10.374, 4.879, 16.419], [1.994, 3.906, 12.513], [4.133, 4.859, 14.388], [7.3, 2.611, 18.699]]}, "run_times": ["melt and quench of 2 cells with the learned potential PET-MAD, 64 runs (170 atoms): 2,926 to 6,431 s each on 4 vCPUs (AMD EPYC, Intel Xeon).", "r²SCAN relaxation, 128 runs (170 atoms): 110 to 1,240 s each on 16 vCPUs (AMD EPYC, Intel Xeon).", "HSE06 single point, 3 runs (170 atoms): 637 to 2,384 s each on 16 vCPUs (AMD EPYC, Intel Xeon)."]}